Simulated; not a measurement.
{"formula": "BaTiCuAs2", "space_group": "I-4m2", "property": "dilute substitutional solute", "of": {"solute": "Cr"}, "method": {"name": "r²SCAN supercell, relaxed in a fixed cell and corrected for its strain", "program": "dft", "known_error": "In pure non-magnetic metals, plain r²SCAN missed 22 measured heats of solution by 0.13 eV on average and up to 0.5, 32 changes of volume by 0.6 Å³ and up to 3.8, with transition metals' the worst, and 18 bindings with a vacancy by 0.07 eV and up to 0.2, and all three heats at saturation were 0.3 to 0.7 eV too high; no compound was checked; no magnet was checked in this functional."}, "notes": ["The remaining notes are on the crystal's structure and ground state.", "r²SCAN can give a metal moments that are too large, or that the real one lacks, and can choose the wrong order."], "caution": "The crystal's structure or ground state is in some doubt; see the notes after the results.", "structure": {"cell": {"a": 4.083, "c": 13.544}, "sites": [["Ba", "2a", 0, 0, 0], ["Ti", "2c", 0, 0.5, 0.25], ["Cu", "2d", 0, 0.5, 0.75], ["As", "4e", 0, 0, 0.3575]], "relaxed_in": "r²SCAN", "starting_structure": "a calculated one from the Alexandria database"}, "values": {"replaces": "Ti", "heat_of_solution_from_its_element_eV": -1.03, "chemical_potential_of_the_replaced_atom_for_that_heat_from_its_element_eV": -1.73, "heat_of_solution_at_saturation_eV": -0.51, "change_of_volume_Å3_per_solute_atom": 0.5, "solute_moment_μB": 3.5}, "ground_state": {"method": "r²SCAN", "program": "dft", "energy_above_hull_meV_per_atom": 0, "magnetic_order": "ferromagnetic", "kind_of_order_is_decided_in_this_method": false}, "notes_on_the_results": {"notes": ["One atom of Cr took the place of one of Ti or Cu or Ba or As in a ferromagnetic supercell of 50 atoms that repeats every 9.4 Å, and the atoms were relaxed in the fixed cell. Each of four unlike sites was calculated.", "Its heat of solution on Ti is −1.03 eV, counted from antiferromagnetic bcc Cr (space group Im-3m), so dissolving it gives off heat. That is for the growth of the host that favours the solute most, with a chemical potential, counted from the element at 0 K, of −1.73 eV for Ti, in equilibrium with solid TiAs from the Materials Project, solid BaCuAs from the Materials Project, solid Ba₂Cu₃As₄ (structure by analogy) and solid Ba₂TiAs₃ from Alexandria. The heat would be 0.18 eV on Cu, 0.93 eV on Ba and 3.21 eV on As, in the growth that favours each. So those differences needn't be site preferences. The Cr prefers the site of Ti to that of Cu by 1.21 eV where the host is grown poorest in Ti or Cu, the site of Ti to that of Cu by 1.23 eV where it is poorest in Ba, and the site of Ti to that of Cu by 0.88 eV where it is poorest in As. At saturation the heat on Ti is −0.51 eV, with chemical potentials, counted from the elements at 0 K, of −0.16 eV for Cr and −1.38 eV for Ti, in equilibrium with solid TiAs from the Materials Project, solid BaCuAs from the Materials Project and solid BaCrCuAs₂ (structure by analogy). That heat depends on how stable solid BaCrCuAs₂ really is, for which only a predicted structure was used. With little or no cost even then, it may dissolve far beyond the dilute limit, or form a compound that isn't listed. r²SCAN puts the magnetic metal Cr too low in energy beside many of its compounds, so a heat that is counted from it may be some tenths of an eV too high, above all where the solute loses its moment.", "With the Cr on Ti, relaxing moves the nearest atoms: 4 As by 0.05 Å outwards; 4 Cu by 0.01 Å inwards. The Cr stays on the site, and as nearest neighbours has 4 As at 2.56 Å and 4 Cu at 2.88 Å. By the cell's stress and the host's bulk modulus, each atom of Cr would swell the crystal by 0.5 Å³, or 2% of a mean atom's volume. The Cr has a moment of 3.52 μB, along the host's. It changes the crystal's net moment by +2.36 μB.", "On Cu the Cr would change the volume by +3.0 Å³, has a moment of 3.00 μB against the host's, and has 4 As at 2.56 Å and 4 Ti at 2.86 Å. On Ba it would change the volume by −3.1 Å³, ends 1.47 Å off the site, has a moment of 4.07 μB along the host's, and has 2 Cu at 2.85 Å, 4 As at 2.85 to 2.88 Å and 2 Ti at 2.87 Å. On As it would change the volume by −2.9 Å³, ends 0.61 Å off the site, has a moment of 3.45 μB against the host's, and has 2 Ti at 2.63 Å, 2 Cu at 2.68 Å and 1 As at 2.94 Å.", "No site between the atoms was calculated. Each cell was relaxed again after the Cr had been pushed 0.3 Å off its place, so that no symmetry could hold it. That gained no more than 0.02 eV. A lower form may still have been missed. Zero-point motion and the entropy of vibrations are left out.", "The remaining notes are on the crystal's structure and ground state.", "The magnetic order is undecided, since the lowest states are too close to rank with confidence."]}, "run_times": {"this_property": ["Choice of a supercell: 4 s on 16 vCPUs (AMD EPYC).", "r²SCAN single point, 3 runs (5 atoms, 1,440 k-points, spin-polarised): 5.2 to 9.1 min each on 4 vCPUs (Intel Xeon), summing to 21 min.", "r²SCAN single point, 12 runs (50 atoms, spin-polarised): from 86 s (18 k-points) to 19 min (144 k-points) on 16 vCPUs, summing to 77 min.", "r²SCAN relaxation in a fixed cell, 12 runs (50 atoms, 18 k-points, spin-polarised): from 2.2 min (5 steps) to 8.4 min (11 steps) on 16 vCPUs, summing to 61 min.", "Together these used 38 vCPU-hours.", "Its runs, timed or not, include those on the perfect crystal, but not any shared ones behind its elements' energies and its competing phases."]}}